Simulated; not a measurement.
{"formula": "Er5Au2Sb", "space_group": "I4/mcm", "property": "plasma frequency and Fermi velocity", "method": {"name": "r²SCAN", "program": "Our DFT code and BoltzTraP2 26.3.1", "known_error": "In our tests on 28 metals, its plasma frequencies missed the measured ones by 13% in the median and were mostly too high, most of all in the magnets Fe and FeSn, at 1.7 and 2.6 times the measured."}, "notes": ["BoltzTraP2 interpolated the bands from 2601 irreducible k-points. The sums over the Fermi surface are at 300 K, without spin–orbit coupling. The plasma frequency is Drude's, unscreened. All electrons are taken to have one mean free path λ, which isn't calculated. Correlations that make electrons heavier are left out.", "The remaining notes are on the crystal's structure and ground state.", "Er is calculated as trivalent, with its 4f electrons held in the core, so their moment and levels are left out. Its PAW file is pslibrary's, regenerated with an added f projector that was set by agreement with VASP.", "The ground state's values with spin–orbit coupling are our DFT code's without it, plus the changes that VASP finds in r²SCAN, since our DFT code can't add it with our PAW files that hold 4f electrons in the core."], "structure": {"cell": {"a": 7.963, "c": 12.822}, "sites": [["Er", "4c", 0, 0, 0], ["Er", "16l", 0.1553, 0.6553, 0.1419], ["Au", "8h", 0.3624, 0.8624, 0], ["Sb", "4a", 0, 0, 0.25]], "relaxed_in": "r²SCAN", "starting_structure": "a calculated one from the Materials Project"}, "values": {"plasma_frequency_eV": 2.25, "rms_fermi_velocity_1e5_m_per_s": 2.56, "resistivity_times_mean_free_path_1e-16_ohm_m2": 26.9, "lowest_plasma_frequency_eV": 2.02, "highest_plasma_frequency_eV": 2.65, "resistivity_times_mean_free_path_along_best_axis_1e-16_ohm_m2": 21.0, "resistivity_times_mean_free_path_along_worst_axis_1e-16_ohm_m2": 31.3}, "ground_state": {"method": "r²SCAN", "program": "our DFT code", "energy_above_hull_meV_per_atom": 10, "magnetic_order_without_4f_moments": "none"}, "notes_on_the_results": {"notes": ["The plasma frequency is 2.02 eV in the ab plane and 2.65 along c, with a root mean square of 2.25. On their own k-mesh, these sums have 0.75 states per eV and atom at the Fermi level.", "The resistivity times λ is 31.3 × 10⁻¹⁶ Ω m² in the ab plane and 21.0 along c, with a harmonic mean of 26.9."]}, "run_times": {"this_property": ["Our DFT code, r²SCAN single point with band energies, 12 runs (16 atoms, 5×5×5 k-mesh): from 12 s (bands at 27 k-points) to 2.1 min (bands at 1,301 k-points) on 16 vCPUs (AMD EPYC), summing to 9.7 min.", "BoltzTraP2, band interpolation and Boltzmann transport, 6 runs (16 atoms): from 3 s (8 bands, 27 irreducible k-points) to 82 s (10 bands, 2,601 irreducible k-points) on 4 vCPUs (AMD EPYC), summing to 1.9 min.", "Together these used 2.7 vCPU-hours."]}}